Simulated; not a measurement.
{"formula": "ZnSiO3", "space_group": "R-3", "property": "Raman spectrum", "method": {"name": "harmonic modes at Γ, from force constants, Born charges and Raman tensors by perturbation theory in r²SCAN, with Placzek's formula for a powder's areas at 532 nm and 300 K, off resonance", "program": "The DFT code, with our own scripts for the modes, their symmetries and their areas", "known_error": "In our tests on 40 insulators, half of 110 measured Raman lines were met within 1.4%, and nine in ten within 7%; the line of largest area was the one that is measured strongest in 8 of 10 crystals (whose spectra we took from memory), and no efficiency was set against a measured one."}, "notes": ["Strongest means of largest area. Widths aren't calculated, and a narrow line may stand taller.", "Only a few kinds of bond are examined in naming a mode's motion, so it may also stretch others.", "The remaining notes are on the crystal's structure and ground state.", "The gap in r²SCAN is typically 20 to 30% too narrow, by our tests."], "caution": "Some of these results are doubtful; see the notes after them.", "structure": {"cell": {"a": 4.748, "c": 13.774}, "sites": [["Zn", "6c", 0, 0, 0.132], ["Si", "6c", 0, 0, 0.3397], ["O", "18f", 0.0091, 0.3816, 0.9281]], "relaxed_in": "r²SCAN", "starting_structure": "a calculated one from the Open Quantum Materials Database"}, "values": {"lines_allowed_by_symmetry": 10, "strongest_line_cm-1": 348, "strongest_line_percent_of_area": 20, "strongest_line_efficiency_1e-9_per_cm_per_sr": 9.0, "total_efficiency_1e-9_per_cm_per_sr": 46, "lines": [{"frequency_cm-1": 147, "symmetry": "Ag", "area_percent_of_strongest": 28, "kinetic_energy_and_motion": "Zn 98%"}, {"frequency_cm-1": 199, "symmetry": "Eg", "area_percent_of_strongest": 36, "kinetic_energy_and_motion": "Zn 93%"}, {"frequency_cm-1": 348, "symmetry": "Eg", "area_percent_of_strongest": 100, "kinetic_energy_and_motion": "O 95%"}, {"frequency_cm-1": 383, "symmetry": "Ag", "area_percent_of_strongest": 4, "kinetic_energy_and_motion": "Si 95%"}, {"frequency_cm-1": 484, "symmetry": "Eg", "area_percent_of_strongest": 75, "kinetic_energy_and_motion": "O 96%; stretches Si–O"}, {"frequency_cm-1": 489, "symmetry": "Ag", "area_percent_of_strongest": 35, "kinetic_energy_and_motion": "O 99%"}, {"frequency_cm-1": 600, "symmetry": "Eg", "area_percent_of_strongest": 75, "kinetic_energy_and_motion": "Si 94%; stretches Si–O"}, {"frequency_cm-1": 674, "symmetry": "Ag", "area_percent_of_strongest": 12, "kinetic_energy_and_motion": "O 97%; stretches Si–O"}, {"frequency_cm-1": 792, "symmetry": "Eg", "area_percent_of_strongest": 69, "kinetic_energy_and_motion": "O 97%; stretches Si–O"}, {"frequency_cm-1": 794, "symmetry": "Ag", "area_percent_of_strongest": 79, "kinetic_energy_and_motion": "O 99%"}], "optical_modes_by_where_symmetry_allows_them": {"Raman": "5Ag + 5Eg", "infrared": "4Au + 4Eu"}, "mean_electronic_permittivity": 3.54}, "ground_state": {"method": "r²SCAN", "program": "dft", "energy_above_hull_meV_per_atom": 115, "magnetic_order": "none"}, "notes_on_the_results": {"notes": ["The line at 794 cm⁻¹ is 79% as strong as the strongest, so the calculation's error could make them change places.", "A separate calculation of its harmonic spectrum, by frozen waves, found no imaginary mode at its own wavevectors.", "The remaining notes are on the crystal's structure and ground state.", "Another structure of this formula, a measured one (COD 2106565) in space group C2/c, lies 88 meV per atom below the crystal."]}, "run_times": {"this_property": ["r²SCAN DFPT Γ-point phonons, permittivity and Born charges with their ground state (10 atoms, 100 k-points, further k-points of its own for the field's response): 17 s on 16 vCPUs (AMD EPYC).", "r²SCAN DFPT Raman tensors and χ⁽²⁾ with their ground state (10 atoms, 4×4×4 k-mesh, 5×5×5 k-mesh for the density and further k-points of its own for the field's response): 25 s on 16 vCPUs (AMD EPYC).", "Together these used 11 vCPU-minutes."]}}